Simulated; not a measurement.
{"formula": "Ba2ZnAl7", "space_group": "P-4m2", "property": "Bader charges", "method": {"name": "r²SCAN, with Bader's analysis of the density", "program": "our DFT code", "known_error": "In our tests on over 100 crystals, our DFT code's and VASP's mean charges of an element differed by 0.01 e in the median, and by about 0.3 e at most, in perchlorates, where our DFT code's match a calculation with all the electrons."}, "notes": ["Sites are numbered by element in the order of the structure's list, and are given only where an element's atoms differ by 0.05 e or more.", "A Bader charge is not an oxidation state: in a salt it's usually smaller, and in an alloy it also counts how the atoms share the space.", "Our own script averages the atoms' charges, and gives any maximum of the density on a bond between two like atoms of a non-metal or metalloid to those atoms.", "Electrons between the atoms, as in an electride, count as an atom's unless the density has a maximum there."], "values": {"mean_charges_e": {"Ba": 1.14, "Zn": -0.66, "Al": -0.23}, "charges_of_unlike_sites_e": {"Al1": -0.08, "Al2": -0.16, "Al3": -0.16, "Al4": -0.46, "Al5": -0.15}, "mean_basin_volumes_Å3": {"Ba": 26.6, "Zn": 22.8, "Al": 22.5}}, "structure": {"cell": {"a": 4.535, "c": 11.349}, "sites": [["Ba", "2g", 0, 0.5, 0.248], ["Zn", "1a", 0, 0, 0], ["Al", "1b", 0.5, 0.5, 0], ["Al", "1c", 0.5, 0.5, 0.5], ["Al", "1d", 0, 0, 0.5], ["Al", "2g", 0, 0.5, 0.6331], ["Al", "2g", 0, 0.5, 0.8732]], "relaxed_in": "r²SCAN", "starting_structure": "a calculated one from the Alexandria database"}, "ground_state": {"method": "r²SCAN", "program": "our DFT code", "energy_above_hull_meV_per_atom": 10, "magnetic_order": "none"}, "run_times": {"this_property": ["Our DFT code, r²SCAN single point with Bader charges (10 atoms, 384 k-points): 30 s on 4 vCPUs (AMD EPYC)."]}}